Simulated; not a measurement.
{"fragment": "H", "formula": "H", "covered_by": "C*, 8 in the cell, or 7.2 a nm²", "face": "Mo(321)", "about": "Part of a network of reactions for the thermal atomic layer deposition of Mo on itself. The slab was cut from the crystal at rev-vdW-DF2's lattice (a = 3.149 Å), and is 8.2 Å thick, with its lowest 45% of atoms held. It has narrow (110) terraces, between close-packed steps. In rev-vdW-DF2's tests of this slab with Cl, CO and an adatom, a finer k-mesh than the energies' moved an energy of adsorption by up to 0.02 eV (0.9%), a wider cell (where the site was the same) by 0.010 eV (0.5%), and more held layers by 0.007 eV (0.4%), where the percentages are of those energies' mean size.", "method": "Plane-wave PAW DFT in our DFT code. rev-vdW-DF2 made the structures and vibrations, from starts that learned potentials proposed, and r²SCAN+rVV10, optB88-vdW and RPBE are single points on those structures. optB88-vdW is close kin to rev-vdW-DF2, so their agreement shows little. RPBE has no dispersion, so it binds large fragments too weakly, to the slab and to each other. A star marks what is adsorbed. Energies are electronic, with no zero-point energy unless they say so. PET-MAD ran with D3 dispersion. The slab is Mo66, with its lowest 30 atoms held, in a cell of 1.11 nm² by 22.5 Å, with a dipole correction. Its k-mesh is 2×2 shifted for structures and 3×3 for energies, which are extrapolated from a Gaussian smearing of 0.2 eV. Each energy had a search for lower electronic states. rev-vdW-DF2's also tested for a magnet, and the other methods have spin only where it found one. In a bond or a structure the slab's atoms are marked (s) and the layer's (l), and z is from the slab's highest atom under the layer alone. Atoms count as bonded within 1.22 times the sum of their covalent radii plus 0.1 Å, and hollows of different stacking aren't told apart. Wavenumbers are with the slab held still, so by the reduced mass the stretch of a bond to one of its atoms is too low, by up to about half where that atom is much the lighter. The layer is held still too, so the stretch of a heavy atom's bond to one of its light atoms can be several times too low. The layer's copies are spectators, and whatever the equation names is added to them. Every structure has that same count, which stay whole on the slab but are arranged anew, and its energy is taken against the layer alone, as its own search arranged it, which needn't be the lowest way. What is added can squeeze the spectators into the rest of a small cell, which can cost more than on a wide face at this coverage. Only a metal atom that is added, bare or in a complex, may bond to spectators, and not if one of its ligands is their like. Any other bond to one counts as another species, and so as another step. Whether such a layer would form, or last at a process's temperature, isn't tested here.", "the_layer_alone_in_rev-vdW-DF2": {"copies_by_their_bonds": {"C to 5 Mo": 6, "C to 4 Mo": 2}, "it_rebuilds_the_face": "It moves atoms of the slab by up to about 0.9 Å."}, "known_errors": ["Against 9 binding energies of H, O and small molecules on Ru, Rh and Ir, derived from measurements, the mean absolute error was 0.33 eV (29% of the mean size) in rev-vdW-DF2, 0.49 (43%) in r²SCAN+rVV10, 0.33 (29%) in optB88-vdW and 0.29 (25%) in RPBE. In rev-vdW-DF2, all of them were too strong. RPBE's error is mostly that of NH₃ and two alkanes, which it binds too weakly or not at all. In rev-vdW-DF2, 7 differences between them of over 0.2 eV (0.61 on average) were 25% off, and 100% had the right sign. So rev-vdW-DF2 missed our pass mark (0.2 eV and 25%, with differences under 50% off and 85% right in sign). Trends between faces are barely tested. No measured case had a halogen, a precursor or a large ligand, or was on Mo or a compound.", "That check is of clean faces. Among spectators only two values were checked, water's binding among O on Ru and CO's barrier to burning among O on Rh (with 0.44 of a layer, against the measured 0.5), and the mean absolute error was 0.18 eV (20% of the mean size) in rev-vdW-DF2, 0.33 (37%) in r²SCAN+rVV10, 0.18 (21%) in optB88-vdW and 0.27 (30%) in RPBE. These are too few for a pass.", "A lower arrangement may exist. A fragment that is no step's reactant has seldom had such a start.", "Of 161 random states and tops on covered faces, a search twice as long from another seed found one lower by over 0.1 eV for 29 (18%), by 1.12 eV at most, and only a higher one for 25. It found one for 1 of the 2 that had none.", "In 14 random cases with no spin in the narrower cells, VASP's r²SCAN+rVV10 gave the saddles' heights over their two ends within 0.008 eV of this program's on average (1.0% of their mean size), and 0.04 eV at worst."], "search": "The learned potential PET-MAD relaxed 124 starts, and then 64 changes to the lowest. Some were set aside, as two spectators came within bonding distance (6 starts); it bonded to a spectator (6 starts). Another learned potential relaxed the lowest again. DFT relaxed 5 of the proposed structures.", "reaction": "0.5 H2(g) → H*", "its_energy_eV": {"covered": {"rev-vdW-DF2": -0.62, "r²SCAN+rVV10": -0.76, "optB88-vdW": -0.58, "RPBE": -0.5, "range": "0.26 eV, 42% of their mean size (0.18 eV without RPBE)", "signs": "agree"}, "clean": {"rev-vdW-DF2": -0.77, "r²SCAN+rVV10": -0.9, "optB88-vdW": -0.75, "RPBE": -0.69}}, "rise_from_the_clean_face_eV": {"rev-vdW-DF2": 0.15, "r²SCAN+rVV10": 0.14, "optB88-vdW": 0.18, "RPBE": 0.19, "range": "0.05 eV, 30% of their mean size (0.04 eV without RPBE)", "signs": "agree"}, "in_rev-vdW-DF2": {"bonded": "H to 2 Mo", "bonded_on_the_clean_face": "H to 2 Mo", "bonds_to_the_slab_Å": {"H1–Mo(s)": [1.88, 1.9]}, "bader_charge_e": -0.4, "work_function_eV": {"the_layer_alone": 4.57, "with_it": 4.68}, "wavenumbers_cm-1": "508 1094 1364", "to_the_nearest_spectators_Å": ["H1–C(l) 2.74", "H1–C(l) 2.95", "H1–C(l) 3.38"], "structure_Å": "H1 0.00 0.00 1.18; Mo(s) 0.98 -0.69 -0.30; Mo(s) -0.34 1.42 0.00; C(l) 1.94 1.28 -0.27; C(l) -2.31 1.04 -0.34; C(l) 1.39 -2.74 -0.24"}, "notes_on_the_results": {"doubts": ["H*, with the layer, moves an atom of the slab by about 0.88 Å, so it doesn't simply lie on the face as that was cut."]}, "run_times": ["a search for a fragment's layers with the learned potential PET-MAD (84 atoms): 1,923 s on 16 vCPUs (AMD EPYC).", "anneals by molecular dynamics, and relaxations with a learned potential, and not DFT (74 atoms): 122 s on one shared H100.", "relaxations with a learned potential, and not DFT, 2 runs (74 to 75 atoms): 1 s each on one shared H100.", "rev-vdW-DF2 relaxation of a slab in our DFT code, 9 runs (74 to 75 atoms): 78 to 281 s each on 16 vCPUs (AMD EPYC, Intel Xeon).", "rev-vdW-DF2 single point on a slab in our DFT code, with a search for lower electronic states, 4 runs (74 to 75 atoms): 27 to 353 s each on 16 vCPUs (AMD EPYC).", "a search for a fragment's poses with the learned potential PET-MAD (67 atoms): 62 s on 16 vCPUs (AMD EPYC).", "a search for a fragment's poses among spectators with the learned potential PET-MAD (75 atoms): 348 s on 16 vCPUs (AMD EPYC).", "r²SCAN+rVV10 single point on a slab in our DFT code, with a search for lower electronic states, 2 runs (74 to 75 atoms): 115 to 172 s each on 16 vCPUs (AMD EPYC).", "optB88-vdW single point on a slab in our DFT code, with a search for lower electronic states, 2 runs (74 to 75 atoms): 58 to 64 s each on 16 vCPUs (AMD EPYC).", "RPBE single point on a slab in our DFT code, with a search for lower electronic states, 2 runs (74 to 75 atoms): 41 to 45 s each on 16 vCPUs (AMD EPYC).", "rev-vdW-DF2 force constants of an adsorbate by finite differences in our DFT code (75 atoms): 194 s on 16 vCPUs (Intel Xeon)."]}